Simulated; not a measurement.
{"formula": "CuBeGaSe3", "space_group": "Cm", "property": "self-trapping of a carrier as a small polaron", "of": {"carrier": "electron"}, "method": {"name": "r²SCAN supercell at one k-point, searched from several distortions in PBEsol, with the carrier's self-interaction avoided by taking its energy from an orbital of the distorted, neutral cell and its forces from a run with a twentieth of it, and corrected for the cell's size", "program": "VASP 6.6.1, with our DFT code for the permittivities, and pydefect 0.10.1 for the correction", "known_error": "In 34 cases in oxides and halides, of which only three were free holes, it agreed with measurement on whether a carrier traps itself."}, "notes": ["The supercell has 54 atoms, and its images lie 11.5 Å apart. In that cell, at one mean-value k-point, away from Γ, VASP relaxed two starting distortions with PBEsol, and then with r²SCAN the lowest that stayed localised. In r²SCAN, at that k-point, the undistorted cell's lowest empty orbital is 48% on Se, 43% on Ga and 7% on Cu, counting only what lies within spheres about the atoms, which would miss much of it if it is s-like. The electron's level is the energy of the lowest empty orbital of the distorted, neutral cell.", "A starting distortion around a single atom was calculated for Ga, and for no other element.", "The remaining notes are on the crystal's structure and ground state.", "r²SCAN puts Cu's and Ag's filled d levels too high, so such a compound's gap is typically 0.6 to 1.1 eV too narrow, and can close."], "values": {"trapping_energy_eV": 0.0}, "structure": {"cell": {"a": 12.736, "b": 3.841, "c": 5.482, "beta": 115.42}, "sites": [["Cu", "2a", 0, 0, 0], ["Be", "2a", 0.3395, 0, 0.3417], ["Ga", "2a", 0.6694, 0, 0.6829], ["Se", "2a", 0.1771, 0, 0.4139], ["Se", "2a", 0.4933, 0, 0.7338], ["Se", "2a", 0.8373, 0, 0.1153]], "relaxed_in": "r²SCAN", "starting_structure": "a calculated one, made by putting other elements into a structure from the Materials Project or the Crystallography Open Database and relaxing it with the learned potential PET-OMat"}, "ground_state": {"method": "r²SCAN", "program": "our DFT code", "energy_above_hull_meV_per_atom": 27, "magnetic_order": "none"}, "notes_on_the_results": {"notes": ["A localised electron is only metastable, and costs 0.41 eV more than a free one at the conduction-band bottom. So the trapping energy is given as 0. Its level lies 0.07 eV below that edge, and the distortion costs 0.48 eV.", "34% of its orbital is on one Ga, with 44% in all on four Se nearby. The Ga's 4 bonds to Se, of 2.38 to 2.45 Å, lengthen by between 0.10 and 0.14 Å.", "These energies already include pydefect's correction for the cell's small size, mostly for the ions' polarisation beyond it. It lowers the electron's energy by 0.06 eV and deepens its level by 0.11 eV, but those parts depend on the supercell, and only the totals belong to the crystal. The correction uses a high-frequency permittivity of 7.5 to 7.9 by axis, and a static permittivity of 9.7 to 10.3 by axis."]}, "run_times": {"this_property": ["Our DFT code, r²SCAN single point (6 atoms, 72 k-points): 5 s on 4 vCPUs (AMD EPYC 9R45).", "Our DFT code, r²SCAN DFPT Γ-point phonons, permittivity and Born charges with their ground state (6 atoms, 192 k-points, 1,296-point k-mesh for the density and further k-points of its own for the field's response): 2.0 min on 16 vCPUs (AMD EPYC).", "pydefect, finite-size charge corrections, 3 runs: 2 to 3 s each on 4 vCPUs (AMD EPYC), summing to 7 s."]}}